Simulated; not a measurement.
{"film": "amorphous In–Ga–Zn oxide (In:Ga:Zn = 2:2:1)", "defect": "one added H", "method": "Plane-wave PAW DFT in VASP 6.6.1, with the potentials In_d, Ga_d_GW, Zn, O and H, at 450 eV, in a periodic amorphous cell of about 72 metal atoms, made self-consistent at the one k-point (¼, ¼, ¼). Each run begins with a rough one in PBEsol, which in a charged cell gives a BRMIX warning, as it starts from neutral atoms. Every run is a single point at a structure that r²SCAN relaxed in our DFT code, in a cell that a learned potential had quenched. A defect's structure is a minimum from a search about one site. It needn't be the lowest there, nor its charge the stable one. The cell has one defect for about 100 O, and a uniform background cancels any charge. Its O are matched to the perfect film's by the least movement, which also names any vacant site, and a distance from the defect is from the nearest of that site and its H. r²SCAN and LAK are meta-GGAs, and HSE06 is a screened hybrid. A shift is a core electron's binding energy, as XPS sees it, less its element's mean in the perfect cell. An initial-state shift has no hole, and is that of the depth of r²SCAN's 1s level, for the metals too. A shift with the hole comes from the cost in total energy of taking an electron from one atom's O 1s, In 3d, Ga 2p or Zn 2p shell and out of the cell, while the valence electrons relax, without spin, and the atoms and the other core electrons are held. That cost less the 1s level's depth is set against its mean over eight O, or two atoms of that metal, drawn at random from the perfect cell, and the difference is added to the initial-state shift. A defect's cell is aligned with the perfect one on the levels of the half of the atoms that lie furthest from the defect. The atoms described are any hydroxyl's O, the nearest metal to any H on metal and, where electrons are trapped, the nearby metal or pair of metals whose spheres gain most s electrons in r²SCAN. Beside an H, those must also match the metals that hold the electrons in our DFT code. If that leaves no O or no metal, the most changed one is added, which is that within 4 Å whose 1s level the defect moves most, up or down. In, Ga and Zn count as bonded to O within 2.65, 2.35 and 2.5 Å, and to H within 2.45, 2.2 and 2.25, and H to O within 1.3.", "film's_making": "The film is modelled by 8 cubic, periodic and stoichiometric cells of 168 atoms, with no surface and no hydrogen of their own. A learned potential cooled each from a melt, at 10 K/ps from 1,900 to 700 K, at no pressure. r²SCAN relaxed the cells to zero pressure, though a cube keeps a shear stress of about 1 GPa, and aged them: it put a vacancy (neutral, and +2) or a proton at each O, or a hydride beside each metal atom, relaxed, undid that and relaxed again, and kept any form that was over 0.04 eV lower with no O–O or metal–metal bond. A wider search can still find lower ones. A sputtered or ALD film isn't made so, and its structure may differ.", "known_errors": "An initial-state shift can have the wrong sign beside a defect: in our first 450 or so defects, r²SCAN's hole added 0.4 to 1.0 eV at a hydroxyl, and took 0.3 to 1.0 eV from a metal with trapped electrons, 0.2 ± 0.1 from a hydride's metal and 0.1 ± 0.2 from an O beside a vacancy. Beside a charged defect that was alone, with no free carriers, the shifts would be roughly 0.2 eV higher for each positive charge and lower for each negative one, which can be 100% of them, and that isn't added. The few drawn atoms leave the zero of the shifts with a hole unsure by about 0.04 eV, or 8% of a shift of 0.5 eV. In five defects' cells, a cutoff of 600 eV or four k-points moved r²SCAN's shifts by at most 0.01 eV, or 2% of their mean size. Between gases, such shifts were within about 5% of those of PySCF with all electrons, though each metal had only two or three gases. No larger cell was tried, and no second code has repeated a film.", "lab_check": "Against hydroxyls' measured O 1s shifts in eight crystalline hydroxides and oxyhydroxides, r²SCAN's were 14% (0.16 eV) off on average, mostly too small, which passes our bar of 25%. LAK's and HSE06's were 12% off. In amorphous InGaZnO₄, ZnGa₂O₄ and ZnAl₂O₄, seven separations of O 1s from a metal's line, less the same in that metal's own oxide, were 92% (0.23 eV) off in r²SCAN, which misses that bar, though the sources themselves scatter by 0.1 to 0.3 eV. The shifts of metal–metal bonds in GaSe and InSe had the right sign and were 33% too small, but are too few for a test. No shift at a vacancy or a hydride was checked.", "series": "XPS shifts: added H atoms in amorphous In–Ga–Zn oxide (In:Ga:Zn = 2:2:1)", "cell": {"name": "cell 7, site 88", "atoms_with_no_defect": "In28 Ga28 Zn14 O98", "side_Å": 12.85, "film's_density_g/cm³": 5.88}, "charge": "−1", "hydrogen_is": "H on metal", "atoms_within_4_Å_of_the_defect_or_described_below,_by_their_numbers_in_this_cell,_xyz_in_Å": "H 168: 0.00 0.00 0.00; Zn 56: -0.24 0.50 1.55; In 8: -0.90 -1.01 -1.51; O 151: -2.04 -1.53 0.32; O 96: -0.62 1.02 -2.50; O 88: 0.87 -2.38 -1.23; O 131: 0.86 2.15 1.72; O 93: 2.96 0.08 0.73; O 113: -2.31 1.29 1.76; O 154: 0.58 -0.39 3.13; O 135: -1.30 3.00 -0.31; In 27: 2.87 -1.51 -0.62; Ga 42: 2.62 1.80 1.34; In 1: 0.40 2.86 -2.09; O 158: 2.34 -2.58 1.18; Ga 54: -0.15 3.57 1.07; Zn 62: -3.36 -0.36 1.63; O 117: -3.41 1.26 -1.07; O 98: -0.26 -1.54 -3.51; O 104: -2.16 -1.39 2.94; Ga 50: -1.99 -2.92 1.83; In 12: 0.69 -3.92 0.14; O 164: 2.42 2.26 -2.22; Ga 41: -3.15 2.42 0.39; O 115: -0.24 -3.46 1.98", "about_this_form": ["This form came from a search for H on metal, which usually isn't the lowest at this charge: in r²SCAN a hydroxyl beside a metal–metal bond is often lower.", "The film doesn't go back once this defect is undone, so its changes include a lasting rearrangement."], "atoms": [{"line": "O 1s of atom 113", "is": "the most changed O within 4 Å", "neighbours_(and_how_many_O_each_metal_has)": "Ga at 1.91 Å (4 O), Ga at 1.96 Å (5 O), Zn at 1.96 Å (5 O), Zn at 2.23 Å (3 O)", "from_the_defect_Å": 3.18, "in_the_perfect_film": "Ga at 1.87 Å (4 O), Ga at 1.91 Å (5 O), Zn at 1.95 Å (4 O)", "moved_from_there_Å": 0.26, "initial-state_shift_in_r²SCAN_eV": 0.54, "of_which_the_change_from_the_perfect_film_eV": 0.37, "shift_with_the_hole_eV": {"r²SCAN": 0.52, "LAK": 0.51, "HSE06": 0.52}}, {"line": "Zn 2p of atom 56", "is": "the nearest metal to an H on metal", "neighbours": "O at 1.98, 1.99 and 2.23 Å; H at 1.65 Å; nearest metal Ga at 3.10 Å", "from_the_defect_Å": 1.65, "in_the_perfect_film": "O at 1.90, 1.95 and 2.00 Å; nearest metal Zn at 2.92 Å", "moved_from_there_Å": 0.2, "initial-state_shift_in_r²SCAN_eV": 0.55, "of_which_the_change_from_the_perfect_film_eV": 0.08, "shift_with_the_hole_eV": {"r²SCAN": 0.29, "LAK": 0.31, "HSE06": 0.31}}], "other_atoms_within_4_Å": {"columns": "the atom (and its neighbours), its distance from the defect in Å, its initial-state shift in r²SCAN, and the change in that from the perfect film, in eV", "rows": ["In 8 (5 O and 1 H, was 5 O) 2.03 0.57 0.16", "O 151 (InGa2Zn, was InZn2) 2.57 -0.40 -0.05", "O 96 (In3Zn) 2.77 -0.15 -0.15", "O 88 (In4) 2.82 0.23 -0.06", "O 131 (Ga2Zn) 2.88 -0.10 -0.27", "O 93 (In2Ga) 3.05 -0.28 -0.14", "O 154 (In3Zn) 3.20 -0.01 -0.08", "O 135 (InGa2Zn) 3.29 -0.43 -0.02", "In 27 (6 O) 3.30 0.06 -0.10", "Ga 42 (4 O) 3.45 0.02 -0.06", "In 1 (6 O) 3.57 0.04 -0.09", "O 158 (In4) 3.68 -0.09 -0.06", "Ga 54 (5 O) 3.73 -0.30 -0.11", "Zn 62 (5 O, was 4 O) 3.75 0.19 0.26", "O 117 (Ga2Zn) 3.79 -0.02 -0.14", "O 98 (In3) 3.85 -0.42 -0.31", "O 104 (InGa2Zn) 3.90 -0.29 -0.31", "Ga 50 (5 O, was 4 O) 3.98 0.07 -0.18", "In 12 (6 O) 3.98 -0.23 -0.07", "O 164 (InZn2) 3.98 -0.72 -0.09", "Ga 41 (5 O) 3.99 -0.19 0.02", "O 115 (In2Ga) 3.99 -0.12 -0.11"]}, "initial-state_shifts_in_r²SCAN_of_the_cell's_98_O": {"mean_change_from_the_perfect_film_of_the_14_within_4_Å_eV": -0.1, "greatest_eV": {"here": 1.14, "at_the_same_sites_in_the_perfect_film": 1.21}, "number_over_+0.8_eV": {"here": 2, "at_the_same_sites_in_the_perfect_film": 3}}, "rough_addition_to_the_shifts_beside_the_defect_if_it_were_alone,_with_no_background_or_free_carriers,_as_a_point_charge_in_the_film's_calculated_static_permittivity_eV": -0.21, "mean_seconds_for_one_hole_on_16_vCPUs,_with_the_last_two_starting_from_r²SCAN's_orbitals": {"the start in PBEsol": 366, "r²SCAN": 494, "LAK": 607, "HSE06": 3004}, "run_times": ["r²SCAN ground state, with core levels and field gradients, in VASP, 2 runs (168 to 169 atoms): 668 to 848 s each on 16 vCPUs (AMD EPYC, Intel Xeon).", "single points with a core hole in r²SCAN, then LAK, then HSE06, in VASP, 2 runs (169 atoms): 3,997 to 4,948 s each on 16 vCPUs (AMD EPYC, Intel Xeon).", "LAK ground state, with core levels and field gradients, in VASP (169 atoms): 971 s on 16 vCPUs (AMD EPYC).", "HSE06 ground state, with core levels and field gradients, in VASP (169 atoms): 3,121 s on 16 vCPUs (AMD EPYC)."]}